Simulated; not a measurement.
{"formula": "AlSiS", "space_group": "R-3m", "property": "Seebeck coefficient against doping and temperature", "of": {"carriers": "holes"}, "method": {"name": "Boltzmann equation at a constant relaxation time, on r²SCAN's bands with spin–orbit coupling and without rVV10", "program": "The DFT code and BoltzTraP2 26.3.1", "known_error": "In our only tests with gaps over 1 eV in r²SCAN, on three oxides and TiCoSb, whose gaps reach 2.2 eV, it fell short of all 14 measured coefficients, typically by a third. Our checks add no k-points between the lines that a note describes, so a value can occasionally be off by several times what they show, above all where many bands cross near an edge, as in a supercell."}, "notes": ["Each mass is that of one parabolic band with as many holes and the same conductivity or Seebeck coefficient. Those are of the holes alone, and count the undoped crystal's own among them.", "While one sign of carrier conducts, the coefficient depends on how the relaxation time changes with energy, and not on its length. The second set of values has scattering in proportion to the density of states, which in doped crystals missed measurements by more, nearly always falling short, and sometimes had the wrong sign.", "The highest power factor is sought among the dopings of 10¹⁷ to 10²¹ per cm³ that give the coefficient the carriers' own sign, and leave the Fermi level within 0.5 eV of the gap.", "Doping only moves the Fermi level in the static crystal's bands, which is crude at 10²¹ per cm³. Phonon drag and polarons are left out, and whether the crystal can be so doped or so heated isn't calculated."], "caution": "Some of these results are doubtful; see the notes after them.", "structure": {"cell": {"a": 3.698, "c": 32.563}, "sites": [["Al", "6c", 0, 0, 0.2544], ["Si", "6c", 0, 0, 0.1799], ["S", "6c", 0, 0, 0.3828]], "relaxed_in": "r²SCAN+rVV10", "starting_structure": "a calculated one from the Alexandria database"}, "values": {"net_doping_per_cm3": [1e+18, 1e+19, 1e+20, 1e+21], "seebeck_coefficient_microvolt_per_K": {"300 K": [514, 319, 134, 14], "600 K": [585, 387, 190, 33], "900 K": [591, 422, 225, 56]}, "seebeck_coefficient_with_scattering_by_density_of_states_microvolt_per_K": {"300 K": [483, 290, 124, 1], "600 K": [568, 371, 179, 3], "900 K": [589, 406, 209, 12]}, "seebeck_coefficient_by_axis_microvolt_per_K": {"a": {"300 K": [514, 319, 134, 13], "600 K": [585, 387, 190, 30], "900 K": [598, 422, 224, 49]}, "c": {"300 K": [null, null, null, 274], "600 K": [null, null, null, 315], "900 K": [-562, 836, 696, 290]}}, "conductivity_over_relaxation_time_1e18_per_ohm_m_s": {"300 K": [0.056, 0.56, 5.7, 49], "600 K": [0.057, 0.57, 5.7, 48], "900 K": [0.058, 0.56, 5.5, 46]}, "conductivity_over_relaxation_time_by_axis_1e18_per_ohm_m_s": {"a": {"300 K": [0.085, 0.84, 8.5, 73], "600 K": [0.085, 0.85, 8.5, 70], "900 K": [0.086, 0.83, 8.3, 67]}, "c": {"300 K": [null, null, null, 0.38], "600 K": [null, null, null, 1.8], "900 K": [0.0011, 0.0023, 0.028, 3.6]}}, "undoped_seebeck_coefficient_microvolt_per_K": {"600 K": 101, "900 K": 71}, "undoped_seebeck_coefficient_with_scattering_by_density_of_states_microvolt_per_K": {"600 K": 418, "900 K": 336}, "undoped_seebeck_coefficient_by_axis_microvolt_per_K": {"a": {"600 K": 278, "900 K": 195}, "c": {"600 K": -1156, "900 K": -826}}, "undoped_conductivity_over_relaxation_time_1e18_per_ohm_m_s": {"600 K": 0.00025, "900 K": 0.015}, "undoped_conductivity_over_relaxation_time_by_axis_1e18_per_ohm_m_s": {"a": {"600 K": 0.00033, "900 K": 0.02}, "c": {"600 K": 9.3e-05, "900 K": 0.0056}}, "undoped_carriers_of_each_sign_per_cm3": {"600 K": 2400000000000000.0, "900 K": 1.5e+17}, "fermi_level_below_the_valence_band_top_eV": {"300 K": [-0.09, -0.03, 0.05, 0.4], "600 K": [-0.23, -0.11, 0.03, 0.39], "900 K": [-0.39, -0.21, -0.01, 0.38]}, "conductivity_mass_in_electron_masses": {"300 K": [0.5, 0.5, 0.5, 0.58], "600 K": [0.5, 0.5, 0.5, 0.59], "900 K": [0.51, 0.51, 0.51, 0.61]}, "seebeck_mass_in_electron_masses": {"300 K": [1.2, 1.2, 1.1, 0.47], "600 K": [1.0, 1.0, 0.95, 0.55], "900 K": [0.9, 0.89, 0.85, 0.63]}, "highest_power_factor_over_relaxation_time_1e10_W_per_m_K2_s": {"300 K": 10, "600 K": 21, "900 K": 30}, "doping_at_that_power_factor_per_cm3": {"300 K": 8e+19, "600 K": 1e+20, "900 K": 2e+20}, "seebeck_coefficient_at_that_power_factor_microvolt_per_K": {"300 K": 152, "600 K": 168, "900 K": 170}, "gap_of_these_bands_eV": 1.12}, "ground_state": {"method": "r²SCAN+rVV10", "program": "dft", "energy_above_hull_meV_per_atom": 24, "magnetic_order": "none"}, "notes_on_the_results": {"notes": ["The undoped crystal's own electrons and holes change the coefficient by 10 μV/K or more up to 10¹⁸ per cm³ at 900 K, and the second set's often at heavier doping and lower temperature too. Those values hang on the gap, and on giving electrons and holes the same relaxation time. r²SCAN usually makes a gap too narrow. HSE06 gives these bands a gap of 1.47 eV.", "The bands have a gap of 1.12 eV, against a gap of 1.13 eV without spin–orbit coupling.", "Within 0.3 eV of their top, the valence bands have maxima at Γ (one valley) and at the zone-boundary point k = (0, 0, 1.5) (one valley, 0.03 eV lower). Here k is in the reciprocal axes of the conventional cell. Valleys with a barrier of under 15 meV between them count as one. Where two bands cross, the interpolation can make the crossing look like a valley.", "The sums count the calculated bands' states within 1.2 eV of the band edges, with BoltzTraP2's limit on the Fermi function's argument (fd._FD_XMAX) set to 60. For the second set, our script finds the mean squared velocity at each energy in bins of 0.005 meV, on up to eight randomly shifted k-meshes.", "BoltzTraP2 interpolated the bands from 586 k-points that symmetry leaves distinct, and misses further points near the edges by about 1 meV. The crystal's lattice planes lie up to 10.9 Å apart, so each k-point near a band edge was put on a line of 12 across the zone, at right angles to those planes. As a check, the sums were repeated with lines of half as many, and with a Fourier series that is smoother from one line to the next, each time with other random shifts. That changes the given tables of Seebeck coefficients and conductivities by 5% or less, with a coefficient's size taken as at least 86 μV/K and at most 500. Any that it changes by over 5%, or doesn't give, is null, as is an axis's coefficient wherever its conductivity is. So is any mass or power factor that rests on one, or itself changes by over 10%, or whose best doping isn't settled.", "The undoped values hang on the gap, and the coefficient above all on the assumption that electrons and holes have the same relaxation time. At 600 K they hold only for a perfect crystal, since a real one's defects can outnumber so few carriers. At 300 K so few carriers cross the gap that they aren't given.", "The values without an axis are for grains of all orientations side by side. It can conduct under 5% as well along c as it does at best, so the coefficient there is of little use, and a few carriers of the other sign can set it.", "The remaining notes are on the crystal's structure and ground state.", "At its size, the gap in r²SCAN+rVV10 is typically 20 to 40% too narrow, by our tests, and can be under half the real one."]}, "run_times": {"this_property": ["r²SCAN single point, 2 runs (6 atoms): 4 s (100 k-points) and 4 s (432 k-points) on 4 vCPUs (AMD EPYC).", "r²SCAN single point with band energies, 2 runs (6 atoms, 100 k-points): 5 s (bands at 18 k-points) and 6 s (bands at 59 k-points) on 4 vCPUs (AMD EPYC).", "r²SCAN+SOC single point with band energies, 3 runs (6 atoms, 100 k-points): from 6 s (bands at 49 k-points) to 10 s (bands at 120 k-points) on 16 vCPUs (AMD EPYC), summing to 25 s.", "r²SCAN+SOC single point with band energies, 2 runs (6 atoms, 100 k-points): 46 s (bands at 162 k-points) and 59 s (bands at 163 k-points) on 4 vCPUs (Intel Xeon).", "BoltzTraP2, band interpolation and Boltzmann transport, 3 runs (6 atoms, 7 bands): from 13 s (586 irreducible k-points) to 19 s (448 irreducible k-points) on 4 vCPUs (AMD EPYC), summing to 50 s.", "BoltzTraP2, band interpolation and search for valleys (6 atoms, 7 bands, 267 irreducible k-points): 5 s on 4 vCPUs (AMD EPYC).", "Together these used 19 vCPU-minutes."]}}